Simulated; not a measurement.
{"property": "XPS core-level shifts at a defect", "host": "4H-SiC", "formula": "SiC", "space_group": "P6_3mc", "defect": "F on a site of C next to Ge on a site of Si", "symbol": "F_C–Ge_Si(+3)", "charge": 3, "series": ["Core-level shifts of F in 4H-SiC", "Core-level shifts of Ge in 4H-SiC", "Core-level shifts of the host's atoms around a guest on a site of C next to Ge on a site of Si in 4H-SiC"], "method": "Every value is calculated by DFT, and not measured, in the plane-wave PAW program VASP 6.6.1. The cell has 160 sites, on a lattice from r²SCAN in our DFT code, with one mean-value k-point, a cutoff of 410 eV, a finer grid for the density than usual and the PAW files C, F, Ge_d_GW and Si_GW. The start is the lowest state of this charge in an earlier search of many sites, shapes and spins, in r²SCAN and HSE06. Its relaxation is in the meta-GGA r²SCAN, as a closed shell. That state's bonds, charges and core levels are used to choose at most three atoms, within 5.5 Å of the defect. On that structure, r²SCAN, the screened hybrid HSE06 and the GGA PBEsol give each one's binding energy as the difference of two total energies (ΔSCF), without and with a whole core hole. Its electron leaves the cell, the valence electrons relax, and the atoms and the other core electrons are held. The hole has no spin, and there is no spin–orbit coupling. Such an energy holds a constant of the PAW file, so only its shift is given, from a reference in the same supercell. Our own code aligns each cell with the perfect one by its far atoms' core levels, and takes out the potential of a charged defect's images, as Kumagai and Oba's point charges (Phys. Rev. B 89, 195205) in the crystal's calculated static permittivity. Bader charges are from critic2, with the smooth valence density summed in the whole density's basins, so they can differ from all-electron ones. The warm-ups start from neutral atoms' density, which in a charged cell draws a harmless warning from VASP's mixer (BRMIX).", "definitions": "A positive shift is to a higher binding energy. It's that between two peaks of one sample, with one Fermi level, in the limit of few defects. A defect that moves the Fermi level also moves all the peaks together, which isn't counted. A charged defect's own potential is counted, with no screening by free carriers or by a nearby defect of the other sign. The initial-state part is from the Kohn–Sham core level in the ground state, and the screening part is the rest, which is negative where the electrons screen the hole better than at the reference. The final state is the one that an SCF with a closed shell reached, and there are no satellites, widths or intensities. Few atoms lie beside a dilute defect, so a shift doesn't show that its peak could be seen. A small v is a vacancy.", "lab_check": "This method missed its lab check, whose mark was a mean miss of 25%. On 36 shifts of a host's atom with one or two known bonds changed, r²SCAN's mean miss was 0.63 eV, or 56% of the measured shifts' mean size (59% in HSE06 and 52% in PBEsol). Of the 34 that were measured at 0.3 eV or more, it gave 33 the right sign and 1 almost no shift, but it gave the smaller shift of Si–H in silicon the wrong sign. All are lines of O, C, Si, Ge or As, so no metal's line was checked, and none was measured at a lone defect in a bulk crystal. They are of the same bond at a surface, at an interface or in a film, where its strain, screening and charge differ. Our shift was too large in 13 of the 14 where our defect was charged (mostly O–H), and too small in 15 of the 22 where it was neutral. On 6 shifts between two forms of a guest, mostly in heavily doped or implanted samples, r²SCAN's mean miss was 2.55 eV (89%), with every sign right. Most of that miss is from two shifts in SiO₂ between forms of opposite charge, which it made about 2.5 times too large.", "known_error": "In our tests in r²SCAN, a cell about twice as large moved 35 shifts at 16 charged defects by a mean 0.02 eV (1.5% of their mean size) and at most 0.08, and 12 shifts at 6 neutral ones by a mean 0.04 eV (6%) and at most 0.15, at a deep defect in silicon. A cutoff of 600 eV with harder PAW files for the light elements moved 20 shifts by a mean 0.01 eV (0.7%). Like atoms' core levels in the perfect cells differ by up to 0.04 eV, and mostly by under 0.01, so a shift of under 0.1 eV means little. Searching 61 defects again, with three times the random moves, found a lower state at 7 of their 183 stable charges (4%).", "lines": [{"line": "F 1s", "atom": "F1", "which": "the defect's own F", "neighbours_in_r²SCAN": "3 Si at 1.86 to 2.29 Å and 1 Ge at 2.36 Å", "Bader_charge_in_r²SCAN_e": -0.91, "against": "the line of F_C(+1) in the same crystal", "shift_eV": {"r²SCAN": 0.83, "HSE06": 0.89, "PBEsol": 0.75}, "agreement_between_methods": "The three methods agree on the sign. They span 0.14 eV, or 17% of their mean size.", "parts_in_r²SCAN_eV": {"initial_state": 1.31, "screening": -0.48}, "alignment_and_images_included_in_r²SCAN_eV": 0.62, "reference_sites_in_r²SCAN": [{"neighbours": "2 Si at 1.79 to 1.80 Å", "Bader_charge_e": -0.99}]}, {"line": "Ge 2p", "atom": "Ge2", "which": "the defect's own Ge", "neighbours_in_r²SCAN": "3 C at 1.89 Å and 1 F at 2.36 Å", "Bader_charge_in_r²SCAN_e": 1.5, "against": "the line of Ge_Si(0) in the same crystal", "shift_eV": {"r²SCAN": 2.04, "HSE06": 2.15, "PBEsol": 1.91}, "agreement_between_methods": "The three methods agree on the sign. They span 0.24 eV, or 12% of their mean size.", "parts_in_r²SCAN_eV": {"initial_state": 2.13, "screening": -0.09}, "alignment_and_images_included_in_r²SCAN_eV": 0.98, "reference_sites_in_r²SCAN": [{"neighbours": "4 C at 1.96 Å", "Bader_charge_e": 1.49}]}, {"line": "C 1s", "atom": "C5", "which": "the C whose bonds the defect changes most, or one of several such, which is on or near a site of its own, 1.9 Å from the nearest part of the defect", "neighbours_in_r²SCAN": "3 Si at 1.88 to 1.93 Å and 1 Ge at 1.89 Å", "Bader_charge_in_r²SCAN_e": -2.37, "against": "the line of C on the same kind of site in the perfect crystal", "shift_eV": {"r²SCAN": 1.53, "HSE06": 1.55, "PBEsol": 1.48}, "shift_from_the_mean_line_of_all_its_sites_eV": {"r²SCAN": 1.55, "HSE06": 1.57, "PBEsol": 1.51}, "agreement_between_methods": "The three methods agree on the sign. They span 0.07 eV, or 5% of their mean size.", "parts_in_r²SCAN_eV": {"initial_state": 1.66, "screening": -0.13}, "alignment_and_images_included_in_r²SCAN_eV": 0.93, "reference_sites_in_r²SCAN": [{"share": 0.5, "neighbours": "4 Si at 1.88 to 1.90 Å", "Bader_charge_e": -2.77, "shift_from_the_mean_eV": -0.03}, {"is_this_atom's": true, "share": 0.5, "neighbours": "4 Si at 1.89 Å", "Bader_charge_e": -2.77, "shift_from_the_mean_eV": 0.03}]}], "structure_in_r²SCAN": {"shape": "One F lies on a 4-fold site of C, with 3 Si at 1.86 to 2.29 Å and 1 Ge at 2.36 Å. One Ge lies 0.32 Å from a 4-fold site of Si, with 3 C at 1.89 Å and 1 F at 2.36 Å. Those two atoms are 2.36 Å apart. The site of C that holds F is of kind 1 of 2, which has 4 Si at 1.88 to 1.90 Å in the perfect crystal. The site of Si that holds Ge is of kind 2 of 2, which has 4 C at 1.89 to 1.90 Å in the perfect crystal.", "largest_force_eV_per_Å": 0.04, "triplet_above_the_closed_shell_at_this_structure_and_k_point_eV": 1.95, "nearest_and_most_shifted_atoms": {"columns": "atom, x, y and z (Å from the defect's middle), Bader charge (e), and initial-state shift (eV; C 1s, F 1s, Ge 2p and Si 2p) from its own site in the perfect crystal, or for one of the defect's own atoms from its reference", "rows": ["F1 0.000 0.098 1.174 -0.91 +1.31", "Ge2 0.000 -0.098 -1.174 +1.50 +2.13", "Si3 0.003 1.872 1.742 +2.83 +2.13", "C4 0.001 1.758 -1.508 -2.38 +1.60", "C5 1.610 -1.028 -1.500 -2.37 +1.66", "C6 -1.609 -1.030 -1.499 -2.38 +1.66", "Si7 -1.823 -1.146 1.787 +2.71 +2.08", "Si8 1.827 -1.145 1.788 +2.71 +2.09", "C9 0.002 1.670 3.560 -2.77 +1.22", "Si10 -0.001 1.700 -3.431 +2.78 +1.02", "Si11 1.558 -0.999 -3.431 +2.77 +1.05", "Si12 -1.559 -1.001 -3.431 +2.77 +1.05", "C13 -1.539 2.556 1.038 -2.76 +1.29", "C14 1.543 2.554 1.037 -2.76 +1.28", "C15 -1.536 -0.988 3.567 -2.76 +1.39", "C16 1.538 -0.988 3.567 -2.76 +1.41", "C17 -1.528 -2.765 1.036 -2.75 +1.51", "C18 1.533 -2.765 1.036 -2.75 +1.51"]}, "references": {"F_C(+1)": "One F lies 0.86 Å from a 4-fold site of C, with 2 Si at 1.79 to 1.80 Å. The site of C that holds F is of kind 2 of 2, which has 4 Si at 1.89 Å in the perfect crystal.", "Ge_Si(0)": "One Ge lies on a 4-fold site of Si, with 4 C at 1.96 Å. The site of Si that holds Ge is of kind 2 of 2, which has 4 C at 1.89 to 1.90 Å in the perfect crystal."}, "primitive_cell_Å": ["3.0779 0.0000 0.0000", "-1.5390 2.6655 0.0000", "0.0000 0.0000 10.0772"], "supercell_matrix": [[0, 4, 0], [2, -1, -1], [-5, -2, 0]], "nearest_image_Å": 12.3}, "run_times": ["r²SCAN relaxation in VASP, with core levels and a triplet's single point, 3 runs (160 atoms): 444 to 691 s each on 16 vCPUs (AMD EPYC, Intel Xeon).", "r²SCAN relaxation of the perfect cell in VASP, with core levels (160 atoms): 178 s on 16 vCPUs (AMD EPYC).", "r²SCAN single point in VASP, and its Bader charges in critic2, 4 runs (160 atoms): 349 to 500 s each on 16 vCPUs (AMD EPYC, Intel Xeon).", "r²SCAN single points without a core hole and with each, in VASP, from a semilocal warm-up, 4 runs (160 atoms): 229 to 769 s each on 16 vCPUs (AMD EPYC, Intel Xeon).", "HSE06 single point without a core hole, in VASP, from a semilocal warm-up, 4 runs (160 atoms): 427 to 688 s each on 16 vCPUs (AMD EPYC, Intel Xeon).", "HSE06 single point with a core hole, in VASP, from a semilocal warm-up, 7 runs (160 atoms): 405 to 884 s each on 16 vCPUs (AMD EPYC, Intel Xeon).", "PBEsol single points without a core hole and with each, in VASP, from a semilocal warm-up, 4 runs (160 atoms): 99 to 494 s each on 16 vCPUs (AMD EPYC, Intel Xeon).", "PBEsol single point without a core hole, in VASP, from a semilocal warm-up (160 atoms): 79 s on 16 vCPUs (AMD EPYC)."]}